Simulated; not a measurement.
{"formula": "Ga3AsSe3", "space_group": "Cm", "property": "band gap", "method": {"name": "HSE06, without phonons or spin–orbit coupling, but for the values that name the coupling", "program": "dft", "known_error": "In our tests on 150 semiconductors to which it gave 1 to 4 eV, HSE06 missed the measured gap by 0.3 eV on average, and was up to about 1 eV too narrow in ionic ones."}, "notes": ["HSE06's band edges were sought on its k-mesh, at points where the ground state's bands lie at or near their edges, and where its own levels pointed to a narrower gap. So a place that symmetry doesn't fix is usually taken from those bands, and is only rough.", "Coordinates of k are in the reciprocal axes of the conventional cell."], "structure": {"cell": {"a": 12.975, "b": 3.88, "c": 6.787, "beta": 99.2}, "sites": [["Ga", "2a", 0, 0, 0], ["Ga", "2a", 0.2313, 0, 0.7664], ["Ga", "2a", 0.4937, 0, 0.5056], ["As", "2a", 0.4231, 0, 0.8157], ["Se", "2a", 0.1821, 0, 0.0816], ["Se", "2a", 0.6821, 0, 0.5427], ["Se", "2a", 0.9213, 0, 0.3095]], "relaxed_in": "r²SCAN+rVV10", "starting_structure": "a calculated one, made by putting other elements into a structure from the Materials Project or the Crystallography Open Database and relaxing it with the learned potential PET-OMat"}, "values": {"band_gap_eV": 1.31, "gap_type": "indirect", "valence_top_at": "near k = (0.8, 0, −0.14)", "conduction_bottom_at": "Γ", "least_direct_gap_eV": 1.36, "least_direct_gap_at": "Γ", "band_gap_with_spin_orbit_eV": 1.31}, "measured": ["Measured on Ga2.25As0.75Se2.25 (alloy, sphalerite, F-43m): band gap 1.7 eV (conductivity and Hall vs temperature)."], "ground_state": {"method": "r²SCAN+rVV10", "program": "dft", "energy_above_hull_meV_per_atom": 10, "band_gap_eV": 0.79, "magnetic_order": "none"}, "notes_on_the_results": {"notes": ["Spin–orbit coupling doesn't change the gap in r²SCAN on this structure, and so is taken not to change HSE06's."]}, "run_times": {"this_property": ["HSE06 single point with band energies (7 atoms, 96 k-points, bands at 3 k-points): 32 s on 16 vCPUs (AMD EPYC).", "r²SCAN single point, 2 runs (7 atoms): 8 s (60 k-points) and 22 s (240 k-points) on 4 vCPUs (AMD EPYC).", "r²SCAN single point with band energies (7 atoms, 128 k-points, bands at 226 k-points): 17 s on 16 vCPUs (AMD EPYC).", "r²SCAN single point with band energies, 2 runs (7 atoms, 128 k-points): 19 s (bands at 21 k-points) and 20 s (bands at 10 k-points) on 4 vCPUs (AMD EPYC).", "r²SCAN+SOC single point with band energies (7 atoms, 96 k-points, with a search for the band edges over many further k-points): 35 s on 16 vCPUs (AMD EPYC).", "Together these used 27 vCPU-minutes.", "Of these, the runs added for a study of the band edges with spin–orbit coupling (methods run: r²SCAN, r²SCAN+SOC) used 18 vCPU-minutes.", "A calculation may also rest on runs that weren't added for it."]}}